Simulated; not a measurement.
{"formula": "ZrGeF6", "space_group": "P2/c", "property": "electronic permittivity and Born charges", "method": {"name": "HSE06 perturbation theory, with the ions held, on the structure from r²SCAN+rVV10", "program": "dft", "known_error": "In our tests of HSE06 on 19 crystals without moments, the electronic permittivity was typically 2% from the measured one, and at worst 35% too low."}, "notes": ["The indices and the reflectance, at normal incidence, hold well below the gap and above the vibrations, and the polarisability is by Clausius and Mossotti's relation. A single permittivity is a mean over directions, and the single index and the reflectance follow from the mean electronic permittivity. The principal indices are listed lowest first, and the birefringence is their spread.", "Tensors have x along a and y in the plane of a and b, and a Born tensor is that of the atom at its site's listed position, with a row for each direction of the field. An element's sites are numbered in the structure's order.", "The structure's stability wasn't tested in HSE06.", "The remaining notes are on the crystal's structure and ground state.", "The gap of a halide in r²SCAN+rVV10 is typically 25 to 35% too narrow, by our tests."], "values": {"electronic_permittivity": 2.76, "refractive_index": 1.66, "principal_refractive_indices": [1.613, 1.667, 1.701], "birefringence": 0.088, "reflectance_below_the_gap": 0.062, "electronic_polarisability_Å3_per_formula_unit": 9.18, "electronic_permittivity_tensor": [[2.78, 0, 0.01], [0, 2.6, 0], [0.01, 0, 2.89]], "born_charges_e": [{"site": "Zr", "mean": 5.08, "tensor": [[5.25, 0, 0.07], [0, 4.51, 0], [-0.08, 0, 5.47]]}, {"site": "Ge", "mean": 3.04, "tensor": [[3.01, 0, 0.1], [0, 2.86, 0], [0.22, 0, 3.26]]}, {"site": "F1", "mean": -1.25, "tensor": [[-1.02, -0.09, 0.37], [-0.12, -1.01, -0.28], [0.44, -0.34, -1.74]]}, {"site": "F2", "mean": -1.47, "tensor": [[-1.12, -0.64, -0.51], [-0.6, -1.29, -0.6], [-0.55, -0.82, -1.99]]}, {"site": "F3", "mean": -1.34, "tensor": [[-1.99, -1.21, 0.05], [-1.04, -1.38, 0.04], [0.04, 0.09, -0.63]]}]}, "structure": {"cell": {"a": 6.422, "b": 5.195, "c": 7.114, "beta": 118.74}, "sites": [["Zr", "2e", 0, 0.0363, 0.25], ["Ge", "2f", 0.5, 0.5902, 0.25], ["F", "4g", 0.105, 0.1963, 0.0173], ["F", "4g", 0.2424, 0.3112, 0.4174], ["F", "4g", 0.3256, 0.15, 0.8053]], "relaxed_in": "r²SCAN+rVV10", "starting_structure": "a guess, made by putting other elements into another crystal's structure, and relaxing or resizing it with learned potentials"}, "ground_state": {"method": "r²SCAN+rVV10", "program": "dft", "energy_above_hull_meV_per_atom": 18, "magnetic_order": "none"}, "notes_on_the_results": {"notes": ["Light that passes straight through the layers has indices of 1.667 and 1.701, which differ by 0.034.", "The remaining notes are on the crystal's structure and ground state.", "An estimate puts this formula's other structure higher. It rests on a stored DFT result in the DFT code's r²SCAN, shifted by a fit to the scale of the DFT code's r²SCAN+rVV10. Only the shift depends on a structure that a learned potential relaxed."]}, "run_times": {"this_property": ["HSE06 single point (16 atoms, 18 k-points): 10 s on 16 vCPUs (AMD EPYC).", "HSE06 DFPT permittivity and Born charges with their ground state (16 atoms, 18 k-points, further k-points of its own for the field's response): 57 s on 16 vCPUs (AMD EPYC).", "Together these used 18 vCPU-minutes."]}}